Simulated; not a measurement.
{"formula": "NiReF6", "space_group": "P-1", "property": "refractive index and optical absorption", "method": {"name": "r²SCAN+U+rVV10 by independent particles, moved to HSE06's gap, without excitons, local fields, phonons or spin–orbit coupling", "program": "dft", "known_error": "We have no test on magnets, and in our tests on 54 other crystals with direct gaps over 1.2 eV, it missed the refractive index measured below the gap by 3% on average."}, "notes": ["In a magnet one shift for all transitions is crude, and those within an ion's own shell, which colour many such crystals, are missing. Local fields would lower the index and the absorption most for light polarised perpendicular to its chains. If p, d or f levels of Re form a band edge, spin–orbit coupling mixes them, which can brighten a weak or forbidden transition, though not one that parity forbids, and can shrink the spread between polarisations.", "Spin–orbit coupling, which is left out, may change the gap and this spectrum.", "The onsets share the error of HSE06's gap. In our tests on 44 magnetic insulators of 3d metals, HSE06 missed the measured gap, mostly an edge of absorption, by 0.7 eV on average, and was usually too wide.", "The remaining notes are on the crystal's structure and ground state.", "The crystal's structure is within 0.1 Å of space group C2/m.", "With spin–orbit coupling a gap in r²SCAN+U+rVV10 is usually too narrow, so it needn't be nearer the real one than the gap without.", "The magnetic orders were compared without spin–orbit coupling, which is strong on Re, and can change which is lowest.", "r²SCAN+U+rVV10 can choose the wrong magnetic order, or give one to a crystal that really has none."], "caution": "The crystal's structure or ground state is in some doubt; see the notes after the results.", "structure": {"cell": {"a": 4.715, "b": 4.719, "c": 5.616, "alpha": 95.78, "beta": 96.29, "gamma": 119.88}, "sites": [["Ni", "1a", 0, 0, 0], ["Re", "1b", 0, 0, 0.5], ["F", "2i", 0.0061, 0.3082, 0.2853], ["F", "2i", 0.3087, 0.0065, 0.2875], ["F", "2i", 0.3085, 0.308, 0.7953]], "relaxed_in": "r²SCAN+U+rVV10 (U = 2.4 eV on Ni)", "starting_structure": "a calculated one from the Alexandria database"}, "values": {"refractive_index_at_long_wavelengths": 1.6, "electronic_permittivity": 2.56, "refractive_index_at_589_nm": 1.62, "refractive_index_at_589_nm_by_polarisation": {"at 11° from b": 1.56, "nearly perpendicular to the bc plane": 1.56, "along c": 1.72}, "birefringence_at_long_wavelengths": 0.152, "birefringence_at_589_nm": 0.163, "abbe_number": 50, "onset_of_direct_absorption_at_1_per_μm_eV": 4.24, "onset_above_band_gap_eV": 0.36, "onset_of_direct_absorption_at_10_per_μm_eV": 4.56, "direct_absorption_at_589_nm_per_μm": 0, "efficiency_of_an_ideal_solar_cell_0.5_μm_thick_by_direct_absorption_percent": 0.0}, "ground_state": {"method": "r²SCAN+U+rVV10", "program": "dft", "energy_above_hull_meV_per_atom": 200, "magnetic_order": "antiferromagnetic"}, "notes_on_the_results": {"notes": ["Every transition is moved up by 1.49 eV, which makes the least direct gap 4.04 eV, as in HSE06. The band gap in HSE06 is 3.88 eV, and without phonons nothing is absorbed between the two.", "The transition across r²SCAN+U+rVV10's least direct gap is forbidden or nearly so: its Kane energy 2|p|²/m is under 0.01 eV. No transition at that point up to 3.0 eV higher has a mean Kane energy of 1 eV.", "Some polarisation reaches 1 per μm at 4.21 eV, and at 4.35 eV all of them do, a spread of 0.14 eV. The first polarisation lies at 18° from a and the last at 19° from c, 85° apart.", "Up to 11 eV, the mean ε₂, smoothed by 0.1 eV, has peaks of 0.67 at 4.6 eV, 1.0 at 6.8 eV, 1.5 at 7.6 eV and 1.6 at 8.4 eV.", "The remaining notes are on the crystal's structure and ground state.", "The crystal's relaxation began in space group C2/m with 8 atoms in the primitive cell, and didn't keep that symmetry.", "The crystal lies 200 meV per atom above another structure of this formula, one built by analogy with a form of NiTcF₆, in space group R-3.", "The crystal has moments on Re, which has no U, and in our tests on such compounds the gap in r²SCAN+U+rVV10 was typically a third of HSE06's."]}, "run_times": {"this_property": ["HSE06 single point with band energies (16 atoms, 36 k-points, bands at 5 k-points, spin-polarised): 46 s on 16 vCPUs (Intel Xeon).", "r²SCAN+U+rVV10 single point with independent-particle optics (16 atoms, 224 k-points, 142 bands, k·p interpolation between the k-points, spin-polarised): 2.2 min on 16 vCPUs (Intel Xeon).", "r²SCAN+U+rVV10 single point with independent-particle optics (16 atoms, 224 k-points, 1 k-point for the optics, 46 empty bands, spin-polarised): 88 s on 16 vCPUs (Intel Xeon).", "Together these used 71 vCPU-minutes."]}}